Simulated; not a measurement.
{"formula": "Ag5Zn4", "space_group": "I4/mmm", "property": "orbital make-up of the electronic states", "method": {"name": "r²SCAN, with Löwdin's projections of the states", "program": "our DFT code", "known_error": "In our tests on 61 crystals, our DFT code and VASP agreed within 0.05 eV on a centre and 1 point on a share nine times in ten, but another choice of orbitals often changes a share by 10 to 60% of itself, and typically moves a centre by 0.1 eV, or by 0.3 for an early metal's d and 0.7 for a metal's p."}, "notes": ["Our DFT code projects the states on free atoms' orbitals, made orthogonal by Löwdin's method, and our own script averages over energy, so counts and shares are approximate.", "A shell's centre is the mean energy of the middle 80% of its filled states, over all its element's atoms, and its marks are the means around their 10% and 90% points. Its count includes its share of the bonds, so a formally empty shell has one too.", "In our tests against measurement (in arXiv:1505.05245 and arXiv:2007.11150), r²SCAN put the d states of Zn and Cd 1.6 to 3.2 eV too high.", "Energies are from the Fermi level, and states are counted down to −12 eV, or −17 for Zn 3d. A shell may have gaps between its marks, so its centre is a mean and needn't be a level. Weight in a distant band can pull a mark far out, and the centre too.", "Densities of states are of both spins, and are converged to about 5%, except beside narrow peaks and in dips. Those at the Fermi level are averaged over about 0.1 eV, so beside a steep edge they take in its tail."], "caution": "Some of these results are doubtful; see the notes after them.", "values": {"filled_shells": {"Ag 4d": {"electrons_per_atom": 9.9, "centre_eV": -5.18, "lower_mark_eV": -6.6, "upper_mark_eV": -4.1}, "Zn 3d": {"electrons_per_atom": 10.0, "centre_eV": -7.79, "lower_mark_eV": -8.1, "upper_mark_eV": -7.0}}, "states_at_the_fermi_level_per_eV_per_atom": 0.24, "mean_states_per_eV_per_atom_in_ranges_from_the_fermi_level": {"−1.5 to 0 eV": 0.28, "−0.3 to 0 eV": 0.26, "0 to 0.3 eV": 0.24, "0 to 1.5 eV": 0.21}, "shares_at_the_fermi_level_percent": {"Ag 4d": 8, "Zn 3d": 1, "the rest": 91}, "states_at_the_fermi_level_per_eV_per_atom_of_its_element": {"Ag 4d": 0.035, "Zn 3d": 0.004}}, "structure": {"cell": {"a": 9.075, "c": 3.45}, "sites": [["Ag", "2a", 0, 0, 0], ["Ag", "8i", 0.3228, 0, 0], ["Zn", "8h", 0.3298, 0.3298, 0]], "relaxed_in": "r²SCAN", "starting_structure": "a calculated one from the Alexandria database"}, "ground_state": {"method": "r²SCAN", "program": "our DFT code", "energy_above_hull_meV_per_atom": 26, "magnetic_order": "none"}, "notes_on_the_results": {"notes": ["Within 1.5 eV of the Fermi level the density of states, per eV and atom and averaged over about 0.1 eV, is highest (0.30) at −0.50 eV. Within 1.5 eV of the Fermi level it is lowest (0.19) at +1.30 eV.", "The rest of the states lies in shells that aren't named, such as most elements' outer s, or in no orbital, as between the atoms. At the Fermi level it is so large that the named shells are a poor description. Most metals' empty p shells aren't projected on, so their neighbours' counts and shares take in part of that weight.", "The remaining notes are on the crystal's structure and ground state.", "The crystal's relaxation began in space group Immm with 9 atoms in the primitive cell, and ended within 0.03 Å of the higher symmetry of space group I4/mmm."]}, "run_times": {"this_property": ["Our DFT code, r²SCAN single point with density of states (9 atoms, 11×11×11 k-mesh, 20×20×20 k-mesh for the density of states): 61 s on 16 vCPUs (AMD EPYC)."]}}